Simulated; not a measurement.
{"formula": "AgInS2", "space_group": "Pmn2_1", "property": "optical response and colour of a metal", "method": {"name": "r²SCAN+rVV10", "program": "dft", "known_error": "In our tests on 21 metals, its reflectance near 633 nm missed the measured one by 4 percentage points in the median, but by 19 to 28 in copper, TiN and AuAl₂, and in an earlier test by 38 in VN."}, "notes": ["The spectrum is that of independent particles, without local fields or spin–orbit coupling. The free electrons' damping isn't calculated, but taken as 0.1 eV. The transitions between bands are smeared by 0.1 eV, and their lifetimes, which would smooth peaks and dips, are left out.", "A reflectance is a flat surface's at normal incidence, and the colour is that of its mirror reflection in daylight. They and ε are means over polarisations. The film is free-standing and has that mean ε, and the sunlight is AM1.5G. The sphere is far smaller than the wavelength, and a value for a range is a mean over photon energy. The dip is the lowest clear local minimum from 390 to 750 nm, and its place is only rough.", "r²SCAN+rVV10 puts the filled d bands of Ag too high, so any transitions from them begin too low, in a true metal by some tenths of an eV.", "The remaining notes are on the crystal's structure and ground state.", "r²SCAN+rVV10 puts Cu's and Ag's filled d levels too high, so such a compound's gap is typically 0.6 to 1.1 eV too narrow, and can close."], "caution": "Some of these results are doubtful; see the notes after them.", "structure": {"cell": {"a": 4.116, "b": 8.256, "c": 5.773}, "sites": [["Ag", "2a", 0, 0.1149, 0], ["In", "2a", 0, 0.637, 0.0241], ["S", "2a", 0, 0.3791, 0.2643], ["S", "2a", 0, 0.8731, 0.2579]], "relaxed_in": "r²SCAN+rVV10", "starting_structure": "a calculated one from the Alexandria database"}, "values": {"unscreened_plasma_energy_of_free_electrons_eV": null, "polarisation_of_plasmon_and_onset": "none, as they are those of the mean ε", "lowest_plasmon_eV": null, "interband_onset_eV": null, "reflectance_percent": {"450 nm": 21, "550 nm": 23, "633 nm": 24, "650 nm": 24}, "permittivity_at_633_nm": {"ε1": 7.3, "ε2": 3.3}, "dip_in_reflectance": {"wavelength_nm": 440, "reflectance_percent": 20}, "interband_ε2": {"0.5 eV": 2.4, "0.75 eV": 1.4, "1 eV": 2.0, "1.25 eV": 2.6, "1.5 eV": 3.1, "2 eV": 3.4, "3 eV": 3.2, "5 eV": 6.0}, "colour_CIELAB": {"L*": 56, "a*": -1, "b*": 4, "C*": 4}, "sunlight_absorbed_by_an_opaque_piece_percent": 77, "daylight_through_a_10_nm_film_percent": 65, "width_of_hyperbolic_range_eV": 0.0, "absorption_of_a_small_sphere_in_water_um2_per_um3": {"400 to 700 nm": 8.0, "700 to 1350 nm": 3.0}, "mean_interband_ε2_from_800_to_2500_nm": 2.2}, "ground_state": {"method": "r²SCAN+rVV10", "program": "dft", "energy_above_hull_meV_per_atom": 84, "magnetic_order": "none"}, "notes_on_the_results": {"notes": ["In this method it is a semimetal, whose few free carriers depend on how the Fermi level is smeared. Their plasma energy comes out about 0.5 eV (0.7 along a, 0.3 along b and 0.4 along c), which is too rough to count as a value, and the plasmon gets none either.", "Up to 8 eV, the mean ε₂ of the transitions between bands has local peaks of 3.8 at 2.2 eV and 7.2 at 6.4 eV. It is already over 1 at 0.3 eV, the lowest energy that is looked at, so no onset is given.", "At 633 nm, depending on the polarisation, it reflects 21% along a, 23% along b and 27% along c, a contrast of 5 points by the unrounded values.", "Between 0.5 and 5 eV, a small sphere of it in water absorbs with its most prominent peak at 2.64 eV, where its cross-section for each volume is 10 μm² per μm³ and ε is 4.9 + 3.6i for the polarisation that absorbs most. By 5 eV that cross-section has risen further, to 29. The sphere's plasmon needs ε₁ near −3.5 and a small ε₂.", "From 7.16 eV to 7.35 eV, ε₁ is negative for one polarisation and positive for another, and that is the widest of several such stretches. But to count as hyperbolic it has to be larger in size than ε₂ in both, and no such range is 0.05 eV wide. Within that stretch it comes nearest at 7.24 eV, where ε is −0.14 + 6.6i along a, 0.63 + 6.7i along b and 1.3 + 6.2i along c.", "The remaining notes are on the crystal's structure and ground state.", "The crystal lies 84 meV per atom above another structure of this formula, a measured one (COD 1509402) in space group I-42d."]}, "run_times": {"this_property": ["r²SCAN+rVV10 single point with independent-particle optics (8 atoms, 320 k-points, 160-point k-mesh for the optics, 100 bands, k·p interpolation between the k-points): 66 s on 4 vCPUs (AMD EPYC)."]}}